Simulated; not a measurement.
{"series": "Capture at the levels of C_Si–Mg_Si in α-quartz SiO₂", "what_changes": "the charge", "about": "These values are gathered from the members' own records, and the series may have further members that aren't given here. A pair of members is compared in the methods that have both. The methods disagree on it if two put it in opposite orders, each by more than any stated margin, and it's otherwise too close to tell if one is within that margin. Signs are counted likewise. A percentage is null where the mean size is within the margin. Agreement between methods doesn't show that they're right.", "quantities": [{"quantity": "the level above the valence band, in eV", "methods_and_checks": ["DFT, in supercells of 120 to 224 sites, with the screened hybrid HSE06, r²SCAN with 1/ε∞ of exact exchange (DD-r²SCAN), the middle-range hybrid HISS and plain r²SCAN. Each has its own band edges and its own curves, along the line between the two charges' minima. A small v is a vacancy. HSE06's levels passed their lab check, missing 55 measured ones, mostly in Si, Ge and GaN, by 0.13 eV on average (10% of the gap), while HISS's and r²SCAN's failed it. HSE06's differences within a host missed by 0.14 eV, nearly their own mean size, its only three in oxides were about 0.4 eV too shallow, and no gate oxide or silicon nitride was checked."], "members": [{"member": "(+2/+1)", "note": "Its own record has further notes. In C_Si–Mg_Si(+2), Mg has left its site. In C_Si–Mg_Si(+1), Mg has left its site. It's outside the gap in r²SCAN. The search for starts, in HSE06 or r²SCAN, met a state well under its own lowest C_Si–Mg_Si(+2), at this charge or another, in which the host had rearranged further or another defect had formed. That state wasn't taken as a start. The search for starts, in HSE06 or r²SCAN, met a state well under its own lowest C_Si–Mg_Si(+1), at this charge or another, in which the host had rearranged further or another defect had formed. That state wasn't taken as a start.", "HSE06": 0.51, "DD-r²SCAN": 2.22, "HISS": 1.1, "r²SCAN": -0.25}, {"member": "(+1/0)", "note": "Its own record has further notes. In C_Si–Mg_Si(+1), Mg has left its site. In C_Si–Mg_Si(0), Mg has left its site. The search for starts, in HSE06 or r²SCAN, met a state well under its own lowest C_Si–Mg_Si(+1), at this charge or another, in which the host had rearranged further or another defect had formed. That state wasn't taken as a start.", "HSE06": 1.19, "DD-r²SCAN": 3.01, "HISS": 1.86, "r²SCAN": 0.46}, {"member": "(-1/-2)", "note": "Its own record has further notes.", "HSE06": 3.35, "DD-r²SCAN": 5.31, "HISS": 4.05, "r²SCAN": 2.54}], "agreement": {"margin": 0.03, "all methods": {"on_each_pair's_order": {"agree": 3, "disagree": 0}}, "DD-r²SCAN against HSE06": {"on_each_member's_sign": {"agree": 3, "disagree": 0}, "on_each_pair's_order": {"agree": 3, "disagree": 0}, "mean_difference": 1.83, "mean_absolute_difference_as_percent_of_the_mean_size": 108.7, "mean_absolute_difference_in_changes_between_members_as_percent_of_their_mean_size": 8.8}, "HISS against HSE06": {"on_each_member's_sign": {"agree": 3, "disagree": 0}, "on_each_pair's_order": {"agree": 3, "disagree": 0}, "mean_difference": 0.653, "mean_absolute_difference_as_percent_of_the_mean_size": 38.8, "mean_absolute_difference_in_changes_between_members_as_percent_of_their_mean_size": 3.9}, "r²SCAN against HSE06": {"on_each_pair's_order": {"agree": 3, "disagree": 0}, "mean_difference": -0.767, "mean_absolute_difference_as_percent_of_the_mean_size": 45.5, "mean_absolute_difference_in_changes_between_members_as_percent_of_their_mean_size": 2.8}}}, {"quantity": "the mean of the two charges' relaxation energies, in eV", "methods_and_checks": ["DFT, in supercells of 120 to 224 sites, with the screened hybrid HSE06, r²SCAN with 1/ε∞ of exact exchange (DD-r²SCAN), the middle-range hybrid HISS and plain r²SCAN. Each has its own band edges and its own curves, along the line between the two charges' minima. A small v is a vacancy. These missed their lab check: 20 in HSE06, mostly in GaN, were too large by 0.17 eV on average (53% of their mean), as an offset and not a factor, though changes within a host were good to 28%."], "members": [{"member": "(+2/+1)", "note": "Its own record has further notes. In C_Si–Mg_Si(+2), Mg has left its site. In C_Si–Mg_Si(+1), Mg has left its site. r²SCAN's rests on an extended curve.", "HSE06": 1.28, "DD-r²SCAN": 1.76, "HISS": 1.59, "r²SCAN": 0.95}, {"member": "(+1/0)", "note": "Its own record has further notes. In C_Si–Mg_Si(+1), Mg has left its site. In C_Si–Mg_Si(0), Mg has left its site. r²SCAN's rests on an extended curve.", "HSE06": 1.28, "DD-r²SCAN": 1.6, "HISS": 1.56, "r²SCAN": 0.73}, {"member": "(-1/-2)", "note": "Its own record has further notes.", "HSE06": 1.61, "DD-r²SCAN": 2.08, "HISS": 1.93, "r²SCAN": 1.31}], "agreement": {"margin": 0.03, "all methods": {"on_each_member's_sign": {"agree": 3, "disagree": 0}, "on_each_pair's_order": {"disagree": 0}}, "DD-r²SCAN against HSE06": {"on_each_member's_sign": {"agree": 3, "disagree": 0}, "on_each_pair's_order": {"disagree": 0}, "mean_difference": 0.423, "mean_absolute_difference_as_percent_of_the_mean_size": 30.5, "mean_absolute_difference_in_changes_between_members_as_percent_of_their_mean_size": 48.5}, "HISS against HSE06": {"on_each_member's_sign": {"agree": 3, "disagree": 0}, "on_each_pair's_order": {"disagree": 0}, "mean_difference": 0.303, "mean_absolute_difference_as_percent_of_the_mean_size": 21.8, "mean_absolute_difference_in_changes_between_members_as_percent_of_their_mean_size": 12.1}, "r²SCAN against HSE06": {"on_each_member's_sign": {"agree": 3, "disagree": 0}, "on_each_pair's_order": {"disagree": 0}, "mean_difference": -0.393, "mean_absolute_difference_as_percent_of_the_mean_size": 28.3, "mean_absolute_difference_in_changes_between_members_as_percent_of_their_mean_size": 75.8}}}, {"quantity": "the classical barrier to capturing a hole, in eV, where the level is in the gap and the curves give one under 2.5", "methods_and_checks": ["DFT, in supercells of 120 to 224 sites, with the screened hybrid HSE06, r²SCAN with 1/ε∞ of exact exchange (DD-r²SCAN), the middle-range hybrid HISS and plain r²SCAN. Each has its own band edges and its own curves, along the line between the two charges' minima. A small v is a vacancy. These missed their lab check: half of 16 in HSE06 were 0.12 to 2.3 eV where the measured activation energy is under 0.09, so a high one doesn't show that the real capture is slow."], "members": [{"member": "(+2/+1)", "note": "Its own record has further notes. In C_Si–Mg_Si(+2), Mg has left its site. In C_Si–Mg_Si(+1), Mg has left its site. HISS's rests on an extended curve.", "HISS": 0.04}, {"member": "(+1/0)", "note": "Its own record has further notes. In C_Si–Mg_Si(+1), Mg has left its site. In C_Si–Mg_Si(0), Mg has left its site. DD-r²SCAN's, HISS's and r²SCAN's rest on an extended curve. In HSE06 the carrier moves to other atoms on the way to the valence band, and the curves follow it.", "HSE06": 0.01, "HISS": 0.03, "r²SCAN": 0.02}, {"member": "(-1/-2)", "note": "Its own record has further notes. HSE06's is 0.3 to 0.9, by where the extension begins."}]}]}